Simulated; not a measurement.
{"formula": "Sr2Fe2Ge2N", "space_group": "C2/m", "property": "relaxed structure and formation energy", "method": {"name": "r²SCAN", "program": "dft", "known_error": "On magnetic metals in our tests, it missed measured formation enthalpies by 0.08 eV per atom and volumes by 2% on average. Its competing phases and elements may have used one too. Put on one zero, their energies agreed within 0.13 meV per atom in nine of ten, but about one magnetic run in fifty ended in another state."}, "notes": ["A learned potential took the relaxation's first steps, and DFT finished it. No distortion of lower symmetry was looked for, except any that an order of spins or orbitals brings, so the crystal may be unstable against one.", "The hull is built from a list of measured and predicted phases of these elements, in the same method. Most of those were relaxed by a learned potential and then loosely by DFT, which in a few left the potential's cell as it was.", "In our tests the cohesive energies of 22 transition metals missed by 0.4 eV per atom on average, and a compound carries its elements' errors in proportion.", "The states at the Fermi level are averaged over about 0.1 eV.", "Our list of phases has no other structure of this formula, so none was compared.", "r²SCAN can give a metal moments that are too large, or that the real one lacks, and can choose the wrong order."], "values": {"formation_energy_eV_per_atom": -0.543, "energy_above_hull_meV_per_atom": 0, "cohesive_energy_eV_per_atom": 4.18, "band_gap_eV": 0.0, "states_at_fermi_level_per_eV_per_atom": 0.26, "unenhanced_sommerfeld_coefficient_mJ_per_K2_per_mol_of_atoms": 0.62, "density_g_per_cm3": 5.41, "volume_Å3_per_atom": 19.57, "magnetic_order": "antiferromagnetic", "kind_of_order_is_decided_in_this_method": true, "net_moment_μB_per_formula_unit": 0.0, "dimensions_of_bonding": 3, "is_polar": false, "nearest_neighbours_Å": {"Fe–N": 1.81, "Fe–Ge": 2.44, "Sr–N": 2.76}, "neighbours": {"Sr": "2 N at 2.76 Å (97° apart), 5 Ge (1 at 3.17, 2 at 3.27 and 2 at 3.36 Å) and 5 Fe (2 at 3.19, 2 at 3.41 and 1 at 3.52 Å) [1 more Ge at 3.73 Å]", "Fe": "1 N at 1.81 Å, 3 Ge (1 at 2.44 and 2 at 2.45 Å), 2 Fe at 3.14 Å and 5 Sr (2 at 3.19, 2 at 3.41 and 1 at 3.52 Å)", "Ge": "3 Fe (1 at 2.44 and 2 at 2.45 Å), 5 Sr (1 at 3.17, 2 at 3.27 and 2 at 3.36 Å) and 1 Ge at 3.37 Å [1 more Sr at 3.73 Å]", "N": "2 Fe at 1.81 Å (180° apart) and 4 Sr at 2.76 Å [NFe₂Sr₄ octahedron, angles 83 to 97°]"}, "shortest_distances_of_other_pairs_Å": {"Sr–Sr": 3.65}, "lowest_mixture_of_other_formulas": [{"formula": "Sr3Ge2N2", "space_group": "P2_1/m", "share_of_atoms": 0.426, "formation_energy_eV_per_atom": -0.81, "structure_is_from": "the Materials Project"}, {"formula": "Fe9Ge", "space_group": "C2/m", "share_of_atoms": 0.318, "formation_energy_eV_per_atom": -0.05, "structure_is_by_analogy": true}, {"formula": "Sr6Ge5N2", "space_group": "Pmmn", "share_of_atoms": 0.138, "formation_energy_eV_per_atom": -0.777, "structure_is_from": "the Materials Project"}, {"formula": "SrGe2", "space_group": "P-3m1", "share_of_atoms": 0.119, "formation_energy_eV_per_atom": -0.572, "structure_is_from": "the Materials Project"}], "energy_above_that_mixture_meV_per_atom": -8}, "structure": {"cell": {"a": 11.387, "b": 4.14, "c": 7.294, "beta": 127.18}, "sites": [["Sr", "4i", 0.4434, 0, 0.7068], ["Fe", "4i", 0.1846, 0, 0.0787], ["Ge", "4i", 0.177, 0, 0.7368], ["N", "2a", 0, 0, 0]], "relaxed_in": "r²SCAN", "before_relaxation": {"source": "a calculated one, made by putting other elements into a structure from the Materials Project or the Crystallography Open Database and relaxing it with the learned potential PET-OMat", "space_group": "C2/m", "cell": {"a": 11.176, "b": 4.065, "c": 7.284, "beta": 126.3}, "sites": [["Sr", "4i", 0.4441, 0, 0.7008], ["Fe", "4i", 0.1786, 0, 0.0717], ["Ge", "4i", 0.19, 0, 0.7561], ["N", "2a", 0, 0, 0]]}}, "notes_on_the_results": {"notes": ["The formation energy is relative to fcc Sr (ferromagnetic in r²SCAN, unlike the real metal; the moments lower it by about 8 meV per atom), ferromagnetic bcc Fe, diamond Ge and N₂ molecules.", "The relaxed crystal is itself among the listed phases, one from Alexandria.", "It has no gap, as the valence and conduction bands overlap, by at least 0.23 eV."]}, "run_times": {"relaxation_and_ground_state": ["The learned potential PET-OMat, first guess at the structure, which DFT may not use (7 atoms): 6 s on 4 vCPUs (Intel Xeon).", "r²SCAN single point, 10 runs: from 9 s (7 atoms, 360 k-points, light settings) to 68 s (14 atoms, 384 k-points, spin-polarised) on 4 vCPUs, summing to 3.7 min.", "r²SCAN single point, 23 runs (spin-polarised, light settings): from 6 s (14 atoms, 180 k-points) to 45 s (28 atoms, 120 k-points) on 16 vCPUs, summing to 5.6 min.", "r²SCAN single point (14 atoms, 180 k-points, spin-polarised, light settings): 3 s on one H100 GPU.", "r²SCAN relaxation, 6 runs (spin-polarised): from 12 s (7 atoms, 288 k-points, 6 steps) to 68 s (14 atoms, 150 k-points, 7 steps) on 16 vCPUs, summing to 3.8 min.", "r²SCAN relaxation, 4 runs (spin-polarised): from 4 s (14 atoms, 144 k-points, 4 steps) to 6 s (14 atoms, 180 k-points, 9 steps) on one H100 GPU, summing to 20 s.", "r²SCAN single point with band energies (14 atoms, 384 k-points, bands at 239 k-points, spin-polarised): 88 s on 16 vCPUs (AMD EPYC).", "r²SCAN single point with band energies (14 atoms, 384 k-points, bands at 43 k-points, spin-polarised): 1.9 min on 4 vCPUs (Intel Xeon Platinum 8488C).", "r²SCAN single point with band energies (14 atoms, 384 k-points, bands at 15 k-points, spin-polarised): 3 s on one H100 GPU.", "Together these used 3.3 vCPU-hours and 27 s of an H100."]}}